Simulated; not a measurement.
{"formula": "LaMg4Sn2", "space_group": "P4_2/mnm", "property": "Bader charges", "method": {"name": "r²SCAN, with Bader's analysis of the density", "program": "our DFT code", "known_error": "In our tests on over 100 crystals, our DFT code's and VASP's mean charges of an element differed by 0.01 e in the median, and by about 0.3 e at most, in perchlorates, where our DFT code's match a calculation with all the electrons."}, "notes": ["A Bader charge is not an oxidation state: in a salt it's usually smaller, and in an alloy it also counts how the atoms share the space.", "Our own script averages the atoms' charges, and gives any maximum of the density on a bond between two like atoms of a non-metal or metalloid to those atoms.", "Electrons between the atoms, as in an electride, count as an atom's unless the density has a maximum there.", "The values leave out spin–orbit coupling."], "caution": "Some of these results are doubtful; see the notes after them.", "structure": {"cell": {"a": 8.81, "c": 4.574}, "sites": [["La", "2a", 0, 0, 0], ["Mg", "8i", 0.153, 0.5928, 0], ["Sn", "4f", 0.2956, 0.2956, 0]], "relaxed_in": "r²SCAN", "starting_structure": "a calculated one from the Open Quantum Materials Database"}, "values": {"mean_charges_e": {"La": 1.41, "Mg": null, "Sn": -2.89}, "mean_basin_volumes_Å3": {"La": 26.9, "Mg": 10.1, "Sn": 52.1}, "electrons_outside_the_atoms_per_formula_unit": null}, "ground_state": {"method": "r²SCAN", "program": "our DFT code", "energy_above_hull_meV_per_atom": 19, "magnetic_order": "none"}, "notes_on_the_results": {"notes": ["The density has maxima away from the nuclei, whose 0.60 electrons per formula unit belong to no atom.", "Some are so faint that a small change of the density could remove them. Mg has +1.24 e with them and about +1.09 without, so its charge is not settled.", "The basins leave out 3% of the cell, where the density is under 0.001 electrons per bohr³ or belongs to no atom."]}, "run_times": {"this_property": ["Our DFT code, r²SCAN single point with Bader charges (14 atoms, 252 k-points): 57 s on 4 vCPUs (AMD EPYC)."]}}